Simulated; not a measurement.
{"step": "Ge–H + H₂O → Ge–OH + H₂", "site": "a dangling bond on Ge, backed by two Ge and one O", "place": "0.3 Å into the Ge from interface 2, the lower (001) face of Ge under Al₂O₃", "stack": "Al₂O₃ on Ge(001)", "series": ["a molecule that takes the H off one passivated site (at H114, a dangling bond on Ge, backed by two Ge and one O) in a stack of Al₂O₃ on Ge(001), by the molecule", "the step X–H + H₂O → X–OH + H₂ (X is the site's own atom), at the dangling bonds in a stack of Al₂O₃ on Ge(001)"], "model": "The clean cell has 242 atoms and is 11.4 × 11.4 Å in the plane. It repeats 17 Å of Ge and 13 Å of amorphous Al₂O₃, with no vacuum. The cell is a periodic stack of 17 Å of Ge(001), at its own r²SCAN lattice in the plane, and 13 Å of amorphous Al₂O₃, of about 3.1 g/cm³. The channel's two faces have 25 Ge–O and 4 Ge–H bonds, and 2 Ge–Ge between their own atoms. The film has just enough oxygen to close every shell. The learned potentials NEP89 and PET-MAD melted the film and cooled it over about 140 ps, with restraints that kept the faces' chosen bonds, the layers and a small dipole, and kept it from crystallising. It was chosen from several such quenches for a clean gap and a weak field in the channel, in r²SCAN. r²SCAN made and undid 12 defects in it, to let it settle, and relaxed its atoms and its period. A real interface has many local structures, and this is only one model. ", "method": "Plane-wave PAW DFT in our DFT code, with waves that fade out about a cutoff of 510 eV and end at 561, the one k-point (¼, ¼, ¼) and 0.01 eV of Gaussian smearing. A model of springs sketched routes for this step, with its possible partners and the sides from which they meet. A learned potential followed those, and proposed 2 routes. The meta-GGA r²SCAN took a single point at each one's top, and relaxed the ends of each, with all atoms free in a fixed lattice. It ran a climbing-image nudged elastic band of five inner images on 1 of them. The screened hybrid HSE06 then relaxed that route's ends and band again. The values in the double range-separated hybrid HISS are single points on HSE06's structures. The values in r²SCAN+rVV10 and the GGA RPBE are single points on r²SCAN's structures. The periodic images of each stage's fitted dipole are removed by this study's own model of layered dielectrics. Every functional's start, top and end were solved with a search for lower electronic states. This is one step at one site of one model, and another mechanism can be lower. The energies have no vibrations, tunnelling or temperature.", "known_errors": "Against 10 measured activation energies of H₂'s reaction with dangling bonds and of the H's loss, with zero-point terms, HSE06 was 0.35 eV off on average (16% of their size). That missed our marks, but beat predicting no change between like cases. The others' mean misses were: HISS 0.36 eV (17%), r²SCAN 0.39 eV (18%). At the Si and Ge of a channel, its barriers counted from H₂ in the gas were on average 0.33 eV too low (21%), and its energies to free an H atom 0.48 eV too high (18%). Some of the measured barriers count from H₂ dissolved in the oxide, which could move that first error by 0.1 eV (6%) either way. Those are all in Si, SiGe, SiC or SiO₂, and no other material's, passivant's or step's energy was checked. In 162 cases drawn at random, a wider search from another seed found a top over 0.1 eV lower in r²SCAN for 11, by up to 1.05 eV (65% of its barrier). In 124 cases, VASP's r²SCAN barrier on the same structures differed by 0.01 eV on average (0.9%).", "notes": ["The two paths differ in whether O166–Al183 changes, so some of the functionals' spread may come from that."], "conventions": "The reaction energy is the end's less the start's. Each is this route's own local minimum, with the reactants or the products side by side, and their lowest form can lie well under it. Atoms keep their numbers in the clean stack, but for added ones and the site's own H, which follow those, and z runs across the layers. Each near atom is given in one periodic image, so a bond may cross the cell's edge. An IAO charge is an atom's charge in our DFT code's intrinsic atomic orbitals.", "bonds_in_HSE06": {"broken": ["Ge4–H243", "Al184–O244", "O244–H246"], "formed": ["Ge4–O244", "H243–H246"]}, "barrier_eV": {"HSE06": 1.76, "HISS": 1.94, "r²SCAN": 1.67, "r²SCAN+rVV10": 1.67, "RPBE": 1.63}, "reverse_barrier_eV": {"HSE06": 0.81, "HISS": 0.96, "r²SCAN": 0.75, "r²SCAN+rVV10": 0.73, "RPBE": 0.66}, "reaction_energy_eV": {"HSE06": 0.95, "HISS": 0.99, "r²SCAN": 0.92, "r²SCAN+rVV10": 0.94, "RPBE": 0.97}, "eV over the neutral passivated site alone and H₂O in the gas": {"start": {"HSE06": 0.48, "HISS": 0.39, "r²SCAN": 0.2, "r²SCAN+rVV10": -0.05, "RPBE": 0.99}, "top": {"HSE06": 2.24, "HISS": 2.33, "r²SCAN": 1.87, "r²SCAN+rVV10": 1.62, "RPBE": 2.62}, "end": {"HSE06": 1.43, "HISS": 1.38, "r²SCAN": 1.12, "r²SCAN+rVV10": 0.89, "RPBE": 1.97}}, "agreement_of_the_functionals": {"spread_of_the_barrier": "0.31 eV, or 18% of HSE06's barrier", "all_give_the_reaction_energy_one_sign": true}, "paths": {"HSE06": {"distance_along_it_angstrom": [0.0, 0.8, 1.68, 2.46, 3.15, 4.0, 4.74], "uncorrected_energy_eV": [0.0, 0.15, 1.75, 1.18, 1.08, 1.0, 0.95], "lengths_angstrom": {"Ge4–H243": [1.51, 1.51, 1.72, 2.03, 2.19, 2.36, 2.43], "Ge4–O244": [2.8, 2.35, 1.94, 1.79, 1.78, 1.77, 1.75], "Al184–O244": [2.09, 2.49, 2.68, 2.78, 2.82, 2.87, 2.99], "H243–H246": [1.87, 1.82, 0.95, 0.76, 0.76, 0.75, 0.75], "O244–H246": [0.98, 0.97, 1.4, 2.14, 2.33, 2.42, 2.41]}}, "r²SCAN": {"distance_along_it_angstrom": [0.0, 0.62, 1.31, 1.93, 2.78, 3.79, 4.82], "uncorrected_energy_eV": [0.0, 0.05, 0.41, 1.67, 1.1, 0.98, 0.92], "lengths_angstrom": {"Ge4–H243": [1.5, 1.51, 1.54, 1.71, 2.05, 2.26, 2.43], "Ge4–O244": [2.83, 2.7, 2.23, 1.95, 1.79, 1.78, 1.76], "O166–Al183": [2.18, 2.54, 2.65, 2.64, 2.67, 2.71, 2.67], "Al184–O244": [2.07, 2.16, 2.55, 2.64, 2.76, 2.81, 2.93], "H243–H246": [1.86, 1.85, 1.58, 0.95, 0.76, 0.75, 0.75], "O244–H246": [0.98, 0.98, 0.98, 1.42, 2.17, 2.44, 2.41]}}}, "hydrogen's_vibrations_in_r²SCAN": {"moving_atoms_with_all_others_held": ["H243", "H246"], "harmonic_modes_per_cm": {"start": [676, 771, 857, 1209, 2234, 3378], "top": ["1201i", 595, 1182, 1193, 1575, 2039], "end": [454, 542, 671, 783, 819, 4250]}, "zero_point_energy_to_add_eV": {"barrier": {"H": -0.157, "D": -0.111}, "reverse_barrier": {"H": -0.058, "D": -0.041}, "reaction_energy": {"H": -0.099, "D": -0.07}}}, "rates": {"about": "Estimates as (kT/h) exp(−barrier/kT), with any zero-point term above, and with no entropy or tunnelling. They are for atoms that already lie as at that end, so the supply of a reactant isn't in them. A barrier under 0.15 eV has none, nor has a path with no top between its ends, or an end that is held or that lies over a dip. The isotope ratio is from the harmonic partition functions of the modes above. An error of 0.1 eV is a factor of 18 at 125 °C, and of 6 at 400 °C.", "forward at 125 °C": {"log10_per_second": {"HSE06": -7.4, "HISS": -9.7, "r²SCAN": -6.2, "r²SCAN+rVV10": -6.2, "RPBE": -5.7}, "spread_in_decades": 4.0, "rate_over_that_with_D_for_every_moving_H": 4.2}, "forward at 400 °C": {"log10_per_second": {"HSE06": 1.1, "HISS": -0.2, "r²SCAN": 1.8, "r²SCAN+rVV10": 1.8, "RPBE": 2.1}, "spread_in_decades": 2.3, "rate_over_that_with_D_for_every_moving_H": 2.5}, "reverse at 125 °C": {"log10_per_second": {"HSE06": 3.4, "HISS": 1.5, "r²SCAN": 4.2, "r²SCAN+rVV10": 4.4, "RPBE": 5.3}, "spread_in_decades": 3.8, "rate_over_that_with_D_for_every_moving_H": 2.3}, "reverse at 400 °C": {"log10_per_second": {"HSE06": 7.5, "HISS": 6.4, "r²SCAN": 8.0, "r²SCAN+rVV10": 8.1, "RPBE": 8.6}, "spread_in_decades": 2.2, "rate_over_that_with_D_for_every_moving_H": 2.1}}, "electrons_in_HSE06": {"gap of Ge, eV": 0.67, "start": {"iao_charges": {"H243": -0.04, "O244": -0.65, "H245": 0.37, "H246": 0.38, "Ge4": 0.64}}, "top": {"iao_charges": {"H243": -0.06, "O244": -0.74, "H245": 0.37, "H246": 0.26, "Ge4": 0.91}}, "end": {"iao_charges": {"H243": 0.03, "O244": -0.74, "H245": 0.37, "H246": 0.01, "Ge4": 0.96}}}, "ends_in_HSE06": {"start": [{"atom": "H243", "bonds_angstrom": {"Ge4": 1.505}}, {"atom": "O244", "bonds_angstrom": {"H246": 0.976, "H245": 0.976, "Al184": 2.093}, "bond_angles_degrees": [95.0, 101.9, 103.8]}, {"atom": "H245", "bonds_angstrom": {"O244": 0.976}}, {"atom": "H246", "bonds_angstrom": {"O244": 0.976}}, {"atom": "Ge4", "bonds_angstrom": {"H243": 1.505, "O110": 1.785, "Ge15": 2.453, "Ge10": 2.473}, "bond_angles_degrees": [101.2, 102.2, 103.0, 110.4, 116.0, 122.9]}], "end": [{"atom": "H243", "bonds_angstrom": {"H246": 0.748}}, {"atom": "O244", "bonds_angstrom": {"H245": 0.973, "Ge4": 1.752}, "bond_angles_degrees": [106.2]}, {"atom": "H245", "bonds_angstrom": {"O244": 0.973}}, {"atom": "H246", "bonds_angstrom": {"H243": 0.748}}, {"atom": "Ge4", "bonds_angstrom": {"O244": 1.752, "O110": 1.765, "Ge10": 2.45, "Ge15": 2.539}, "bond_angles_degrees": [91.7, 99.3, 101.7, 102.4, 127.9, 138.7]}]}, "near_atoms_in_HSE06_angstrom": {"start": {"H246": [-0.51, 0.6, -0.49], "H243": [0.2, -0.7, 0.65], "O244": [-0.45, 1.56, -0.34], "Ge4": [0.52, 0.14, 1.86], "H245": [-1.36, 1.78, -0.05], "O121": [-0.71, -1.05, -1.56], "O173": [-2.29, -0.8, 0.84], "O110": [1.87, 1.14, 1.28], "Al195": [0.82, -0.77, -2.35], "Al218": [-1.72, -2.14, -0.14], "O215": [2.3, -0.79, -1.27], "O190": [0.99, 0.98, -2.47], "O181": [-0.39, -3.02, 0.48], "O204": [-1.98, 1.13, -2.31], "Al184": [-0.46, 2.06, -2.37], "Al136": [-2.37, -0.65, -2.24], "Al159": [-3.5, 0.28, 0.42], "O111": [-2.98, 1.94, 0.53], "Ge15": [1.34, -1.58, 3.42], "Ge10": [-1.21, 1.3, 3.18], "O166": [0.01, 3.71, -1.83], "Al148": [3.36, -2.09, -0.63], "Al239": [0.8, -3.95, -0.28], "O117": [2.39, -3.26, 0.37], "Ge1": [-2.52, 2.99, 1.85], "Al191": [-3.54, 1.98, -1.94], "O109": [3.94, -1.58, 1.36], "Ge7": [2.89, -2.88, 2.09], "O108": [-1.58, 4.31, 0.83], "O149": [-2.82, 3.61, -1.9]}, "top, those over 0.1 Å from the start": {"H246": [0.0, 0.0, 0.0], "H243": [0.36, -0.74, 0.47], "O244": [-0.27, 1.37, 0.13], "Ge4": [0.36, 0.44, 1.71], "H245": [-1.23, 1.48, 0.11], "O121": [-0.68, -1.16, -1.65], "O110": [1.98, 1.08, 1.36], "O204": [-1.88, 1.16, -2.12], "Al184": [-0.38, 2.02, -2.46], "Ge15": [1.16, -1.5, 3.23], "Ge10": [-1.32, 1.4, 3.27], "O166": [0.1, 3.58, -1.8], "Al191": [-3.48, 2.0, -1.86]}, "end, those over 0.1 Å from the start": {"H246": [1.34, -0.99, 0.38], "H243": [0.85, -1.51, 0.59], "O244": [-0.23, 0.83, 0.29], "Ge4": [0.41, 0.5, 1.89], "H245": [-1.03, 0.29, 0.2], "O121": [-0.69, -1.25, -1.68], "O173": [-2.21, -0.82, 0.73], "O110": [1.98, 1.18, 1.45], "Al218": [-1.69, -2.22, -0.2], "O215": [2.4, -0.86, -1.36], "O204": [-1.87, 1.11, -2.1], "Al184": [-0.39, 1.99, -2.46], "O111": [-3.08, 1.93, 0.59], "Ge15": [1.19, -1.49, 3.26], "Ge10": [-1.3, 1.47, 3.35], "O166": [0.11, 3.51, -1.75], "Al148": [3.4, -2.17, -0.67], "O117": [2.43, -3.35, 0.34]}}, "run_times": ["r²SCAN relaxation in our DFT code (242 atoms): 102 s on 16 vCPUs (AMD EPYC).", "r²SCAN single point with a search for lower states in our DFT code, 4 runs (242 to 245 atoms): 150 to 411 s each on 16 vCPUs (AMD EPYC, Intel Xeon).", "sketches of the reaction's routes from a model of springs: 4 s on 2 vCPUs (AMD EPYC).", "searches for saddles and their ends with a learned potential, and not DFT (245 atoms): 143 s on one shared H100.", "r²SCAN single point in our DFT code, 2 runs (245 atoms): 78 to 86 s each on 16 vCPUs (AMD EPYC, Intel Xeon).", "r²SCAN relaxation of a reaction's end in our DFT code, 4 runs (245 atoms): 197 to 969 s each on 16 vCPUs (AMD EPYC, Intel Xeon).", "r²SCAN elastic band in our DFT code (245 atoms): 674 s on 32 vCPUs (AMD EPYC).", "HSE06 relaxation in our DFT code (242 atoms): 231 s on 32 vCPUs (AMD EPYC).", "HSE06 single point with a search for lower states in our DFT code, 2 runs (242 to 245 atoms): 49 to 51 s each on one H100.", "HSE06 relaxation of a reaction's end in our DFT code, 2 runs (245 atoms): 282 to 490 s each on 32 vCPUs (AMD EPYC, Intel Xeon).", "HSE06 elastic band in our DFT code (245 atoms): 4,604 s on 32 vCPUs (Intel Xeon).", "HSE06 single point with a search for lower states in our DFT code, 2 runs (245 atoms): 1,057 to 1,172 s each on 32 vCPUs (AMD EPYC).", "HISS single point with a search for lower states in our DFT code, 2 runs (245 atoms): 842 to 3,187 s each on 32 vCPUs (AMD EPYC, Intel Xeon).", "HISS single point with a search for lower states in our DFT code (242 atoms): 83 s on one H200.", "HISS single point with a search for lower states in our DFT code (245 atoms): 60 s on one H100.", "RPBE single point with a search for lower states in our DFT code, 4 runs (242 to 245 atoms): 130 to 271 s each on 16 vCPUs (AMD EPYC, Intel Xeon).", "r²SCAN+rVV10 single point with a search for lower states in our DFT code, 4 runs (242 to 245 atoms): 159 to 779 s each on 16 vCPUs (AMD EPYC, Intel Xeon).", "r²SCAN displacements of hydrogen in our DFT code, 3 runs (245 atoms): 520 to 909 s each on 16 vCPUs (AMD EPYC, Intel Xeon)."]}